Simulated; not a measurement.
{"formula": "Fe3Co4Ir", "space_group": "P4/mmm", "property": "Mössbauer parameters", "of": {"nucleus": "193Ir"}, "method": {"name": "r²SCAN", "program": "dft", "known_error": "These runs use the DFT code's usual PAW data, as the ground state did."}, "notes": ["The hyperfine field rests on the calculated magnetic order, leaves out its orbital and dipolar parts, which can be as large, and isn't given as a value. It has hardly been tested at this nucleus, and may be several times off.", "Spin–orbit coupling is left out, which can move the gradients at and beside Ir. In our tests it moved some heavy elements' by next to nothing, and Bi's in Bi₂Se₃ by over half.", "The gradients are those of the magnetic state, whose order, uneven filling of the orbitals or slight distortion can give a site a gradient or an asymmetry that the structure's symmetry forbids.", "The remaining notes are on the crystal's structure and ground state.", "r²SCAN puts the magnetic metals Cr, Fe and Co too low in energy beside many of their compounds, so one that has been made can seem unstable, most of all where that element is among its competing phases.", "The magnetic orders were compared without spin–orbit coupling, which is strong on Ir, and can change which is lowest.", "r²SCAN can give a metal moments that are too large, or that the real one lacks, and can choose the wrong order."], "structure": {"cell": {"a": 4.011, "c": 5.885}, "sites": [["Fe", "1a", 0, 0, 0], ["Fe", "1b", 0, 0, 0.5], ["Fe", "1c", 0.5, 0.5, 0], ["Co", "4i", 0, 0.5, 0.2388], ["Ir", "1d", 0.5, 0.5, 0.5]], "relaxed_in": "r²SCAN", "starting_structure": "a calculated one from the Alexandria database"}, "values": {"sites": {"Ir": {"isomer_shift_mm_per_s": 0.73, "quadrupole_splitting_mm_per_s": 0.31, "Vzz_1e21_V_per_m2": 1.99, "asymmetry": 0, "Vzz_axis": "along c", "contact_hyperfine_field_T": null}}}, "ground_state": {"method": "r²SCAN", "program": "dft", "energy_above_hull_meV_per_atom": 26, "magnetic_order": "ferromagnetic"}, "notes_on_the_results": {"notes": ["The parameters are for atoms at rest. Velocities are for the γ ray of 73 keV. The splitting has the sign of eQVzz, for the ground level's tabulated quadrupole moment Q of +751 mb (Stone, IAEA, INDC(NDS)-0833, 2021).", "At Ir the calculation gives a contact hyperfine field of −82.8 T, counted as positive along the crystal's net spin moment.", "By Löwdin's projections in the DFT code, Ir's d orbitals hold 8.14 electrons, and dxy + dx²−y² − (dxz + dyz)/2 − dz² is +0.03, with z along the axis of Vzz. These counts move charge from anions to cations, so they compare only between sites with like neighbours, and to about 0.03 electron. A positive imbalance makes Vzz more positive, but uneven p orbitals, which aren't counted, often outweigh it.", "The isomer shift is against Ir metal, from the density at the nucleus by a straight line that is fitted to the measured shifts of 7 sites. So few sites make the known error itself unsure, and five of them are complex ions, which we calculated in salts of our own choice."]}, "run_times": {"this_property": ["r²SCAN single point with electric field gradients (8 atoms, 4,050 k-points, spin-polarised): 54 s on 16 vCPUs (Intel Xeon).", "r²SCAN single point with electric field gradients on a coarser k-mesh as a check (8 atoms, 1,936 k-points, spin-polarised): 2.8 min on 4 vCPUs (Intel Xeon).", "r²SCAN single point (8 atoms, 864 k-points, spin-polarised): 2.2 min on 4 vCPUs (Intel Xeon).", "Together these used 34 vCPU-minutes."]}}